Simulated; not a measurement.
{"formula": "CsZnUSe3", "space_group": "Cmcm", "property": "electric field gradients and quadrupole couplings", "method": {"name": "r²SCAN+rVV10", "program": "dft", "known_error": "In our tests on 74 crystals, none a known magnet or with a U, 83 quadrupole couplings lay typically 10% from the measured ones, but small ones can be far off, and in four salts with nearly degenerate d orbitals Fe's Mössbauer splittings were mostly 1.6 to 3 times too large."}, "notes": ["The gradients are for atoms at rest. Vzz is the tensor's principal value of largest size. A coupling is the size of eQVzz/h, for the isotope's tabulated quadrupole moment Q (Stone, IAEA, INDC(NDS)-0833, 2021). A site's number counts its element's sites in the structure's order.", "Spin–orbit coupling is left out, which can move the gradients at and beside U. In our tests it moved some heavy elements' by next to nothing, and Bi's in Bi₂Se₃ by over half.", "The gradients are those of the magnetic state, whose order, uneven filling of the orbitals or slight distortion can give a site a gradient or an asymmetry that the structure's symmetry forbids. Where it makes a site's atoms differ, the largest is given. An NQR line leaves out the hyperfine field of that order, which would split it.", "The remaining notes are on the crystal's structure and ground state.", "A partly filled 5f shell has several states in r²SCAN, and a calculation can end in one that is up to 0.1 eV per atom above the lowest, with another gap and another ranking of the magnetic orders.", "The ground state's moments on uranium are the spins alone, without the orbital moments that spin–orbit coupling brings. The real moments on uranium, and their order, may be quite different, or they may vanish.", "r²SCAN puts the filled 5f levels of uranium too high and the empty ones too low, so the real gap may be much wider than r²SCAN's.", "The ground state's band edges weren't searched for again with spin–orbit coupling, so its gap with that may be too wide. The ground state's two gaps alone don't show whether spin–orbit coupling has inverted the bands.", "With spin–orbit coupling a gap in r²SCAN+rVV10 is usually too narrow, unless the bands are inverted, so it needn't be nearer the real one than the gap without.", "r²SCAN+rVV10 can choose the wrong magnetic order, or give one to a crystal that really has none."], "structure": {"cell": {"a": 4.23, "b": 15.724, "c": 11.259}, "sites": [["Cs", "4c", 0, 0.26, 0.25], ["Zn", "4c", 0, 0.5409, 0.25], ["U", "4a", 0, 0, 0], ["Se", "4c", 0, 0.9465, 0.25], ["Se", "8f", 0, 0.3779, 0.5663]], "relaxed_in": "r²SCAN+rVV10", "starting_structure": "a calculated one from the Alexandria database"}, "values": {"sites": {"Cs": {"Vzz_1e21_V_per_m2": 3.92, "asymmetry": 0.75, "isotope": "133Cs", "quadrupole_coupling_size_MHz": 0.325, "highest_NQR_line_MHz": 0.066}, "Zn": {"Vzz_1e21_V_per_m2": -4.07, "asymmetry": 0.21, "Vzz_axis": "along c", "isotope": "67Zn", "quadrupole_coupling_size_MHz": 12.0, "highest_NQR_line_MHz": 3.57}, "U": {"Vzz_1e21_V_per_m2": null}, "Se1": {"Vzz_1e21_V_per_m2": 14.7, "asymmetry": 0.69}, "Se2": {"Vzz_1e21_V_per_m2": 17.6, "asymmetry": 0.1}}}, "ground_state": {"method": "r²SCAN+rVV10", "program": "dft", "energy_above_hull_meV_per_atom": 9, "magnetic_order": "antiferromagnetic"}, "notes_on_the_results": {"notes": ["In 10²¹ V/m², Vzz comes out as +14.9 (asymmetry 0.61) at U. That isn't given as a value, since the f shell may be partly filled, and this calculation can't be relied on for which of its orbitals are filled."]}, "run_times": {"this_property": ["r²SCAN+rVV10 single point with electric field gradients (24 atoms, 60 k-points, spin-polarised): 3.6 min on 16 vCPUs (Intel Xeon)."]}}